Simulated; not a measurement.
{"formula": "Nb4AlC3", "space_group": "P6_3/mmc", "property": "relaxed structure and ground state", "method": {"name": "vdW-DF3-opt2", "program": "VASP 6.6.1", "in_general": "The crystal is relaxed with density functional theory in VASP, a plane-wave PAW code, using vdW-DF3-opt2, a nonlocal van der Waals functional, with spin. DFT starts from a learned potential's guess (PET-MAD or PET-OMat) where that lies near the starting structure, and from the starting structure too where the guess goes far. A few collinear magnetic orders are tried wherever a moment survives, and the relaxation keeps the starting symmetry unless such an order lowers it. All this is at 0 K, for perfectly ordered crystals, without zero-point energy, spin–orbit coupling or a Hubbard U. VASP gives the energies, forces and stresses, and our own optimiser moves the atoms and the cell, with the stress corrected for the finite cutoff."}, "values": {"volume_Å3_per_atom": 12.89, "density_g_per_cm3": 7.0, "formation_energy_eV_per_atom": -0.639, "band_gap_eV": 0.0, "magnetic_order": "none"}, "structure": {"cell": {"a": 3.136, "c": 24.211}, "sites": [["Nb", "4e", 0, 0, 0.1571], ["Nb", "4f", "1/3", "2/3", 0.055], ["Al", "2c", "1/3", "2/3", 0.25], ["C", "2a", 0, 0, 0], ["C", "4f", "1/3", "2/3", 0.6084]], "relaxed_in": "vdW-DF3-opt2", "starting_structure": "a calculated one from the Materials Project", "before_relaxation": {"space_group": "P6_3/mmc", "cell": {"a": 3.16, "c": 24.365}, "sites": [["Nb", "4e", 0, 0, 0.1572], ["Nb", "4f", "1/3", "2/3", 0.0552], ["Al", "2c", "1/3", "2/3", 0.25], ["C", "2a", 0, 0, 0], ["C", "4f", "1/3", "2/3", 0.6087]]}}, "notes_on_the_results": {"notes": ["Relaxed Nb₄AlC₃: space group P6_3/mmc, 16 atoms in the primitive cell, 12.89 Å³ per atom, 7.00 g/cm³", "Neighbours: Nb1 has 3 C at 2.16 Å, 3 Al at 2.89 Å and 9 Nb (3 at 3.06 and 6 at 3.14 Å). Nb2 has 6 C (3 at 2.22 and 3 at 2.25 Å) and 12 Nb (3 at 3.06, 6 at 3.14 and 3 at 3.22 Å) [NbC₆ octahedron]. Al has 6 Nb at 2.89 Å and 6 Al at 3.14 Å [anticuboctahedron]. C1 has 6 Nb at 2.25 Å. C2 has 6 Nb (3 at 2.16 and 3 at 2.22 Å).", "Formation energy: −0.639 eV per atom, from bcc Nb (space group Im-3m), fcc Al (space group Fm-3m) and graphite (space group P6_3/mmc).", "Magnetism: no moments. No lower state came from starting with parallel spins.", "Band gap (vdW-DF3-opt2): none, so it is a metal. Its electrons could fill whole bands, but these overlap the next by at least 1.42 eV. The density of states at the Fermi level, averaged over about 0.1 eV, is 0.29 per eV per atom."]}, "run_times": {"this_calculation": ["VASP, vdW-DF3-opt2 single point, 4 runs (16 atoms): from 56 s (200 k-points, light settings) to 2.4 min (200 k-points, spin-polarised, light settings) on 32 vCPUs (AMD EPYC), summing to 6.5 min.", "The learned potential PET-OMat, finite-difference Hessian to precondition DFT's relaxation (16 atoms): 10 s on 4 vCPUs (AMD EPYC).", "VASP, vdW-DF3-opt2 relaxation (16 atoms, 200 k-points, 4 steps): 9.5 min on 32 vCPUs (AMD EPYC).", "VASP, vdW-DF3-opt2 single point with band energies (16 atoms, 294 k-points, bands at 90 k-points): 2.6 min on 32 vCPUs (AMD EPYC).", "Together these used 9.9 vCPU-hours."]}}